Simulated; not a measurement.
{"formula": "CaV4O9", "space_group": "P4/n", "property": "surface energy and band edges", "of": {"face": "(1 0 1)", "termination": "half a plane of O, with 0.5 Ca (out of CaVO) at 0.13 Å, half a plane of O at 0.80 Å, half a plane of V at 1.00 Å, half a plane of VO at 1.17 Å, half a plane of O at 1.38 Å, half a plane of O at 1.58 Å, half a plane of V at 1.79 Å, half a plane of V at 2.03 Å, O at 2.14 Å, half a plane of O at 2.24 Å, half a plane of O at 2.43 Å, half a plane of VO at 2.64 Å, half a plane of V at 2.81 Å, half a plane of O at 3.02 Å, Ca0.5VO (out of CaVO) at 3.63 Å, half a plane of O at 3.81 Å and O at 4.01 Å beneath it as cut"}, "method": {"name": "r²SCAN+U (U = 1 eV on V) on a slab", "program": "dft"}, "notes": ["The cut isn't flat, but goes round some atoms.", "The cut breaks 8.7 Ca–O (2.42 to 2.45 Å) and 5.0 V–O (1.95 to 2.03 Å) bonds per nm², for the two new faces together.", "In the slab, the orbitals that have a U started from the crystal's own filling. The free atoms were slightly shaken. The outer ions' other fillings weren't searched, and one may lie lower.", "The slab is bare and stoichiometric. A learned potential (PET-OMat) chose its cut and starting positions, from which r²SCAN+U relaxed it, with its middle held.", "The remaining notes are on the crystal's structure and ground state.", "r²SCAN+U can choose the wrong magnetic order, or give one to a crystal that really has none.", "A U can give moments to a compound with one d electron that really has none, as it does the metal SrVO₃, and VO₂, whose ions really pair."], "caution": "Some of these results are doubtful; see the notes after them.", "values": {"surface_energy_J_per_m2": null, "ionisation_energy_eV": null, "electron_affinity_eV": null}, "structure": {"origin_choice": 2, "cell": {"a": 8.303, "c": 5.007}, "sites": [["Ca", "2c", 0.25, 0.25, 0.3361], ["V", "8g", 0.0367, 0.6589, 0.1306], ["O", "2a", 0.25, 0.75, 0], ["O", "8g", 0.0002, 0.3227, 0.5552], ["O", "8g", 0.0434, 0.1431, 0.0334]], "relaxed_in": "r²SCAN+U (U = 1 eV on V)", "starting_structure": "a measured one from the Crystallography Open Database", "slab": {"atoms": 168, "thickness_A": 12.9, "surface_cell": {"a": 8.3, "b": 19.39, "gamma": 90.0}}}, "ground_state": {"method": "r²SCAN+U", "program": "dft", "energy_above_hull_meV_per_atom": 6, "magnetic_order": "antiferromagnetic", "kind_of_order_is_decided_in_this_method": false}, "notes_on_the_results": {"notes": ["The slab, or the cell that it's set against, may not have kept the crystal's state of spins and orbitals. So its figures are unreliable, and none is given as a value.", "The remaining notes are on the crystal's structure and ground state.", "Learned potentials relaxed some other structures of this formula and put them higher, and DFT didn't calculate them, so one may still be lower.", "The magnetic order is undecided, since the lowest states are too close to rank with confidence."], "on_the_method": {"known_error": "None applies, since it gives no value."}}, "run_times": {"this_property": ["The learned potential PET-OMat, first guess at the structure, which DFT may not use (56 atoms): 10 s on 4 vCPUs (Intel Xeon).", "The learned potential PET-OMat, screening and relaxations of candidate slabs, 6 runs: from 7 s (at most 96 atoms) to 16 min (at most 200 atoms, 8 faces) on 16 vCPUs, summing to 28 min.", "r²SCAN+U relaxation in a fixed cell, 4 runs (spin-polarised, 5 steps): from 6.8 min (56 atoms, 28 k-points) to 24 min (112 atoms, 4 k-points, cell with vacuum) on 16 vCPUs (AMD EPYC), summing to 55 min.", "r²SCAN+U relaxation in a fixed cell, 3 runs (168 atoms, spin-polarised, cell with vacuum): from 23 min (4 k-points, 4 steps) to 12 h (2 k-points, 13 steps) on 32 vCPUs, summing to 14 h.", "r²SCAN+U single point, 6 runs (spin-polarised): from 37 s (56 atoms, 3×3×3 k-mesh) to 15 min (112 atoms, 9 k-points, cell with vacuum) on 16 vCPUs (AMD EPYC), summing to 26 min.", "r²SCAN+U single point, 3 runs (168 atoms, spin-polarised, cell with vacuum): from 17 min (9 k-points) to 59 min (8 k-points) on 32 vCPUs, summing to 1.8 h.", "r²SCAN+U single point with band energies (168 atoms, 9 k-points, bands at 20 k-points, spin-polarised, cell with vacuum): 44 min on 32 vCPUs (AMD EPYC).", "r²SCAN+U single point with band energies (56 atoms, 18 k-points, bands at 1 k-point, spin-polarised): 36 s on 16 vCPUs (AMD EPYC).", "HSE06 single point with band energies (56 atoms, 8 k-points, bands at 2 k-points, spin-polarised): 8.1 min on 32 vCPUs (Intel Xeon).", "HSE06 single point (112 atoms, 4 k-points, spin-polarised, cell with vacuum): 4.8 h on 32 vCPUs (Intel Xeon).", "r²SCAN+U relaxation in a fixed cell, with its SCF unconverged (168 atoms, 2 k-points, spin-polarised, cell with vacuum): 21 min on 32 vCPUs (AMD EPYC).", "Together these used 724 vCPU-hours.", "These runs were for 3 cuts of its faces together."]}}